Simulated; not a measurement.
{"formula": "NaNp2Cl8", "space_group": "P-1", "property": "relaxed structure and formation energy", "method": {"name": "r²SCAN+rVV10", "program": "dft", "known_error": "On compounds of Pa to Cm in our tests, with or without rVV10, it missed over 50 measured formation enthalpies by 0.07 to 0.08 eV per atom and 147 volumes by 2.2% on average."}, "notes": ["A learned potential took the relaxation's first steps, and DFT finished it. No distortion of lower symmetry was looked for, except any that an order of spins or orbitals brings, so the crystal may be unstable against one.", "The values with spin–orbit coupling rest on a further run, with no atom moved and the spins started along c. All the others leave it out. With Pa to Cm we haven't tested the coupling's effect on the formation energy against measurement, and it can differ much between functionals and between programs.", "The hull is built from a list of measured and predicted phases of these elements, in the same method. Most of those were relaxed by a learned potential and then loosely by DFT, which in a few left the potential's cell as it was.", "In our tests the cohesive energies of Th to Cm missed by up to 1 eV per atom.", "A label such as Cl1 counts that element's sites, in the structure's order.", "The formation energy is relative to bcc Na, α-Np and Cl₂ molecules.", "A partly filled 5f shell has several states in r²SCAN, and a calculation can end in one that is up to 0.1 eV per atom above the lowest, with another gap and another ranking of the magnetic orders. An order of the 5f electrons can distort a crystal far more here than it really does: in our tests it strained a cubic one by 3.5%.", "The moments on neptunium are the spins alone, without the orbital moment, which opposes the spin and is usually as large or larger. The real moments on neptunium, and their order, may be quite different, or they may vanish.", "Neptunium has no stable isotope, so this crystal is radioactive.", "r²SCAN+rVV10 can choose the wrong magnetic order, or give one to a crystal that really has none."], "caution": "Some of these results are doubtful; see the notes after them.", "values": {"formation_energy_eV_per_atom": -2.27, "energy_above_hull_meV_per_atom": 44, "cohesive_energy_eV_per_atom": 4.22, "band_gap_eV": 0.13, "gap_is_direct": false, "least_direct_gap_eV": 0.15, "density_g_per_cm3": 4.25, "volume_Å3_per_atom": 27.76, "magnetic_order": "ferromagnetic", "kind_of_order_is_decided_in_this_method": false, "net_moment_μB_per_formula_unit": 7.0, "formation_energy_with_spin_orbit_eV_per_atom": -2.25, "band_gap_with_spin_orbit_eV": 0.12, "dimensions_of_bonding": 3, "is_polar": false, "nearest_neighbours_Å": {"Np–Cl": 2.58, "Na–Cl": 2.63}, "neighbours": {"Na": "6 Cl (2 at 2.63, 2 at 2.82 and 2 at 2.97 Å) [NaCl₆ octahedron, uneven bonds, angles 71 to 109°]", "Np": "7 Cl at 2.58 to 2.83 Å", "Cl1": "2 Np at 2.76 and 2.78 Å and 1 Na at 2.82 Å", "Cl2": "1 Np at 2.58 Å and 1 Na at 2.63 Å", "Cl3": "2 Np at 2.75 and 2.83 Å and 1 Na at 2.97 Å", "Cl4": "2 Np at 2.73 and 2.75 Å (103° apart)"}, "lowest_mixture_of_other_formulas": [{"formula": "Na2NpCl6", "space_group": "P4_2/mnm", "share_of_atoms": 0.409, "formation_energy_eV_per_atom": -2.19, "structure_is_from": "Alexandria"}, {"formula": "NpCl3", "space_group": "P6_3/m", "share_of_atoms": 0.364, "formation_energy_eV_per_atom": -2.533, "structure_is_from": "the Materials Project"}, {"formula": "NpCl4", "space_group": "I4_1/a", "share_of_atoms": 0.227, "formation_energy_eV_per_atom": -2.186, "structure_is_by_analogy": true}], "energy_above_that_mixture_meV_per_atom": 44}, "structure": {"cell": {"a": 6.719, "b": 6.854, "c": 7.004, "alpha": 77.52, "beta": 76.43, "gamma": 83.24}, "sites": [["Na", "1a", 0, 0, 0], ["Np", "2i", 0.308, 0.4474, 0.3138], ["Cl", "2i", 0.0694, 0.3471, 0.6991], ["Cl", "2i", 0.1234, 0.1633, 0.2557], ["Cl", "2i", 0.3739, 0.722, 0.9589], ["Cl", "2i", 0.4183, 0.7477, 0.4596]], "relaxed_in": "r²SCAN+rVV10", "before_relaxation": {"source": "a calculated one from the Open Quantum Materials Database", "space_group": "C2/m", "cell": {"a": 10.941, "b": 8.488, "c": 7.112, "beta": 102.39}, "sites": [["Na", "2a", 0, 0, 0], ["Np", "4i", 0.3123, 0, 0.5514], ["Cl", "4i", 0.1949, 0, 0.8272], ["Cl", "4i", 0.438, 0, 0.2628], ["Cl", "8j", 0.1379, 0.1915, 0.3221]]}}, "notes_on_the_results": {"notes": ["The crystal's relaxation began in space group C2/m with 11 atoms in the primitive cell, and didn't keep that symmetry.", "Through its 6 Cl, Na shares edges with 2 Np, and corners with 6 Np. Through its 7 Cl, Np shares edges with 1 Na and 3 Np, and corners with 3 Na.", "The NpCl₄ in the mixture lies 5 meV per atom below a measured form, which is in space group I4_1/amd (COD 4031207).", "Another structure of this formula, one from OQMD in space group C2/m, lies 6 meV per atom above the crystal.", "The magnetic order is undecided, since the lowest states are too close to rank with confidence.", "The band gap is indirect, from the zone-boundary point k = (0.5, 0.5, 0.5) to the zone-boundary point k = (0.5, 0, 0). Both edges of the gap belong to the majority spin. The least direct gap within one spin lies at the zone-boundary point k = (0.5, 0, 0). r²SCAN puts the filled 5f levels of neptunium too high and the empty ones too low, so the real gap may be much wider than r²SCAN's, as it was by 1.5 to 2 eV in our tests of three dioxides. Here k is in the reciprocal axes of the conventional cell.", "Spin–orbit coupling changes the gap by at most a third, and on average narrows the direct gaps by under a third of the least one, so the bands are taken not to be inverted by it."]}, "run_times": {"relaxation_and_ground_state": ["The learned potential PET-OMat, first guess at the structure, which DFT may not use (11 atoms): 21 s on 4 vCPUs (Intel Xeon).", "r²SCAN+rVV10 single point (11 atoms, 32 k-points, spin-polarised): 4.0 min on 4 vCPUs (Intel Xeon).", "r²SCAN+rVV10 single point, 38 runs (spin-polarised): from 19 s to 10 min (both of those: 22 atoms, 48 k-points, light settings) on 16 vCPUs, summing to 63 min.", "r²SCAN+rVV10 relaxation, 6 runs (spin-polarised): from 1.7 min (11 atoms, 144 k-points, 2 steps) to 26 min (44 atoms, 36 k-points, 2 steps) on 16 vCPUs, summing to 61 min.", "r²SCAN+rVV10 single point with band energies, 3 runs (11 atoms, spin-polarised): from 2.0 min (48 k-points, bands at 17 k-points) to 4.3 min (150 k-points, bands at 245 k-points) on 16 vCPUs (Intel Xeon), summing to 10 min.", "r²SCAN+rVV10+SOC single point with band energies, 2 runs (11 atoms, 48 k-points): 3.5 min (bands at 17 k-points) and 14 min (with a search for the band edges over many further k-points) on 16 vCPUs.", "Together these used 41 vCPU-hours."]}}